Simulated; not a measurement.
{"formula": "Ca2CrN3", "space_group": "P-1", "property": "phonon spectrum", "method": {"name": "harmonic phonons by finite displacements in r²SCAN", "program": "The DFT code for the forces and phonopy 4.13 for the interpolation, with our own scripts for the force constants and sums", "known_error": "In our tests of r²SCAN on insulators without moments, the highest optical frequency at Γ, without any longitudinal shift, was typically 1.3% from the measured one (91 crystals) and the entropy at 298 K 1.2% (62), with nine in ten within about 6 and 4%, but one soft polar mode was 30% too low."}, "notes": ["The force constants are from frozen waves at 8 distinct wavevectors, on a superlattice that is at least 11 Å across.", "The LO–TO splitting is from Born charges and ε∞ found by perturbation theory with r²SCAN.", "The optical frequencies at Γ are without the shift of the longitudinal modes.", "The sums over the modes are given whether or not the crystal survives to each temperature, and leave out anharmonicity and thermal expansion.", "An instability between the calculated wavevectors could be missed, as could a weak one to a uniform strain.", "The Debye temperature is that of a Debye spectrum with the same mean frequency, and can lie far from the usual one, which rests on the sound waves.", "The dispersion's lines are in the reciprocal axes of the conventional cell, and run from Γ up to the wave that doubles the primitive cell. A point with * is interpolated, which is least sure for the lowest branches, and can make a real mode imaginary. At ζ = 0 the longitudinal modes have their shift for that direction.", "Wavevectors q are in the reciprocal axes of the conventional cell."], "values": {"has_imaginary_modes": false, "highest_frequency_cm-1": 939, "optical_frequencies_at_gamma_cm-1": [135, 165, 174, 182, 186, 195, 212, 220, 223, 233, 236, 244, 265, 270, 274, 280, 325, 329, 343, 380, 406, 423, 443, 465, 500, 520, 595, 740, 748, 802, 822, 856, 914], "highest_longitudinal_frequency_at_gamma_cm-1": 938, "frequencies_at_zone_boundary_cm-1": {"q = (1/2, 0, 1/2)": [67, 112, 129, 138, 157, 167, 170, 186, 198, 204, 207, 225, 228, 242, 254, 256, 276, 280, 294, 324, 345, 365, 370, 417, 431, 451, 461, 480, 521, 598, 719, 776, 828, 828, 902, 910], "q = (1/2, 0, 0)": [78, 106, 126, 148, 151, 166, 175, 180, 203, 205, 220, 222, 237, 245, 247, 255, 260, 278, 290, 322, 322, 364, 368, 426, 433, 454, 460, 492, 518, 598, 712, 777, 837, 863, 865, 910], "q = (1/2, 1/2, 0)": [85, 96, 123, 140, 154, 176, 181, 192, 205, 212, 212, 220, 223, 239, 248, 265, 270, 294, 297, 315, 322, 362, 377, 412, 423, 450, 471, 488, 515, 599, 723, 767, 813, 848, 889, 905], "q = (0, 0, 1/2)": [92, 110, 117, 125, 162, 176, 184, 189, 199, 211, 220, 222, 223, 233, 239, 256, 262, 270, 285, 311, 346, 387, 391, 397, 415, 440, 461, 486, 538, 593, 741, 750, 806, 833, 902, 925], "q = (1/2, 1/2, 1/2)": [95, 96, 140, 140, 149, 160, 171, 190, 191, 206, 211, 212, 236, 242, 243, 269, 277, 279, 294, 332, 333, 363, 372, 412, 418, 439, 478, 505, 517, 599, 730, 775, 821, 821, 865, 914], "q = (0, 1/2, 0)": [104, 120, 121, 144, 162, 163, 197, 199, 206, 209, 212, 218, 232, 235, 250, 251, 256, 280, 281, 312, 325, 337, 371, 414, 433, 450, 452, 506, 510, 596, 746, 746, 838, 848, 916, 918], "q = (0, 1/2, 1/2)": [112, 125, 140, 151, 156, 163, 166, 187, 189, 199, 203, 222, 235, 238, 243, 250, 261, 276, 278, 322, 330, 371, 390, 401, 426, 429, 462, 483, 523, 595, 750, 751, 827, 859, 881, 923]}, "dispersion_cm-1": {"(ζ, 0, 0)": {"ζ = 0": [0, 0, 0, 135, 174, 176, 186, 187, 195, 220, 222, 233, 236, 242, 252, 265, 270, 274, 319, 326, 329, 351, 380, 407, 423, 443, 470, 500, 521, 595, 740, 755, 822, 845, 874, 914], "ζ = 1/4*": [54, 71, 112, 150, 151, 166, 177, 182, 198, 207, 216, 226, 234, 240, 254, 263, 277, 287, 299, 311, 335, 351, 376, 417, 429, 449, 466, 495, 520, 596, 724, 769, 830, 851, 871, 913], "ζ = 1/2": [78, 106, 126, 148, 151, 166, 175, 180, 203, 205, 220, 222, 237, 245, 247, 255, 260, 278, 290, 322, 322, 364, 368, 426, 433, 454, 460, 492, 518, 598, 712, 777, 837, 863, 865, 910]}, "(0, ζ, 0)": {"ζ = 0": [0, 0, 0, 135, 166, 174, 183, 186, 195, 212, 220, 223, 233, 236, 262, 265, 274, 276, 324, 329, 335, 346, 380, 406, 423, 443, 468, 500, 520, 595, 740, 749, 822, 850, 914, 928], "ζ = 1/4*": [61, 70, 122, 144, 153, 166, 183, 189, 194, 208, 224, 229, 238, 240, 243, 245, 269, 277, 310, 320, 329, 343, 373, 419, 423, 447, 461, 503, 514, 595, 743, 748, 828, 851, 914, 924], "ζ = 1/2": [104, 120, 121, 144, 162, 163, 197, 199, 206, 209, 212, 218, 232, 235, 250, 251, 256, 280, 281, 312, 325, 337, 371, 414, 433, 450, 452, 506, 510, 596, 746, 746, 838, 848, 916, 918]}, "(0, 0, ζ)": {"ζ = 0": [0, 0, 0, 135, 169, 174, 184, 186, 195, 213, 220, 233, 235, 236, 251, 265, 274, 274, 317, 326, 329, 343, 380, 409, 423, 443, 469, 500, 530, 595, 740, 748, 802, 822, 914, 918], "ζ = 1/4*": [46, 65, 111, 130, 163, 167, 182, 191, 198, 210, 213, 223, 230, 238, 251, 261, 270, 278, 292, 318, 348, 357, 382, 409, 421, 440, 466, 492, 534, 594, 740, 749, 804, 828, 907, 923], "ζ = 1/2": [92, 110, 117, 125, 162, 176, 184, 189, 199, 211, 220, 222, 223, 233, 239, 256, 262, 270, 285, 311, 346, 387, 391, 397, 415, 440, 461, 486, 538, 593, 741, 750, 806, 833, 902, 925]}}, "density_of_states": {"bin_width_cm-1": 50, "percent_of_modes": [0, 3, 8, 14, 16, 11, 7, 5, 8, 6, 3, 3, 0, 0, 3, 3, 5, 3, 3]}, "mean_frequency_cm-1": 375, "mean_frequency_by_element_cm-1": {"Ca": 206, "Cr": 397, "N": 480}, "debye_temperature_of_the_mean_frequency_K": 719, "widest_gap_cm-1": 113, "branch_groups": [{"branches": 29, "range_cm-1": [0, 538], "kinetic_energy_percent": {"N": 43, "Ca": 41, "Cr": 16}}, {"branches": 1, "range_cm-1": [593, 599], "kinetic_energy_percent": {"N": 77, "Cr": 22}}, {"branches": 2, "range_cm-1": [712, 786], "kinetic_energy_percent": {"N": 80, "Cr": 20}}, {"branches": 4, "range_cm-1": [801, 939], "kinetic_energy_percent": {"N": 81, "Cr": 19}}], "zero_point_energy_meV_per_atom": 69.8, "vibrational_free_energy_meV_per_atom": {"50 K": 70, "100 K": 68, "200 K": 60, "298 K": 44, "600 K": -39, "1000 K": -205}, "vibrational_entropy_J_per_K_mol_atoms": {"50 K": 0.8, "100 K": 4.1, "200 K": 12.0, "298 K": 18.8, "600 K": 33.5, "1000 K": 45.6}, "isochoric_heat_capacity_J_per_K_mol_atoms": {"50 K": 2.2, "100 K": 7.8, "200 K": 15.1, "298 K": 18.8, "600 K": 22.9, "1000 K": 24.1}, "isochoric_specific_heat_at_298_K_J_per_g_K": 0.647, "mean_on_site_force_constant_N_per_m": {"Ca": 112, "Cr": 667, "N": 238}, "rms_displacement_along_one_axis_at_298_K_Å": {"Ca": 0.084, "Cr": 0.062, "N": 0.088}, "rms_displacement_along_one_axis_at_0_K_Å": {"Ca": 0.048, "Cr": 0.036, "N": 0.059}, "rms_displacement_by_axis_at_298_K_Å": {"Ca": {"a": 0.097, "b": 0.079, "c": 0.081}, "Cr": {"a": 0.068, "b": 0.061, "c": 0.061}, "N": {"a": 0.099, "b": 0.088, "c": 0.084}}}, "structure": {"cell": {"a": 5.528, "b": 5.698, "c": 6.299, "alpha": 72.66, "beta": 67.87, "gamma": 63.8}, "sites": [["Ca", "2i", 0.0882, 0.186, 0.1749], ["Ca", "2i", 0.3435, 0.5523, 0.3011], ["Cr", "2i", 0.3546, 0.0592, 0.6885], ["N", "2i", 0.1083, 0.3659, 0.7455], ["N", "2i", 0.3094, 0.9001, 0.4921], ["N", "2i", 0.406, 0.8289, 0.9248]], "relaxed_in": "r²SCAN", "starting_structure": "a measured one from the Crystallography Open Database"}, "ground_state": {"method": "r²SCAN", "program": "dft", "energy_above_hull_meV_per_atom": 0, "magnetic_order": "none"}, "notes_on_the_results": {"notes": ["The zone's boundary is listed only where a wave doubles the cell. The softest mode there has 55% of its kinetic energy on Ca and 44% on N. N moves furthest.", "The remaining notes are on the crystal's structure and ground state.", "At its size, the gap in r²SCAN is typically 20 to 40% too narrow, by our tests, and can be under half the real one."]}, "run_times": {"this_property": ["r²SCAN single point, 163 runs: from 9 s (12 atoms, 192 k-points) to 35 s (24 atoms, 96 k-points) on 16 vCPUs (AMD EPYC), summing to 57 min.", "r²SCAN DFPT permittivity and Born charges with their ground state (12 atoms, 168 k-points, further k-points of its own for the field's response): 26 s on 16 vCPUs (AMD EPYC).", "phonopy, phonon spectrum and thermal properties from given force constants (12 atoms): 7 s on 4 vCPUs (AMD EPYC).", "phonopy, phonon density of states from given force constants (12 atoms): 6 s on 4 vCPUs (AMD EPYC).", "phonopy, phonon dispersion from given force constants (12 atoms): 2 s on 4 vCPUs (AMD EPYC).", "Together these used 15 vCPU-hours."]}}